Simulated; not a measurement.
{"formula": "NiPt2", "space_group": "Pnma", "property": "orbital make-up of the electronic states", "method": {"name": "r²SCAN, with Löwdin's projections of the states", "program": "our DFT code", "known_error": "In our tests on 61 crystals, our DFT code and VASP agreed within 0.05 eV on a centre and 1 point on a share nine times in ten, but another choice of orbitals often changes a share by 10 to 60% of itself, and typically moves a centre by 0.1 eV, or by 0.3 for an early metal's d and 0.7 for a metal's p."}, "notes": ["Our DFT code projects the states on free atoms' orbitals, made orthogonal by Löwdin's method, and our own script averages over energy, so counts and shares are approximate.", "A shell's centre is the mean energy of the middle 80% of its filled states, over all its element's atoms, and its marks are the means around their 10% and 90% points. Its count includes its share of the bonds, so a formally empty shell has one too.", "Energies are from the Fermi level, and states are counted down to −12 eV. A shell may have gaps between its marks, so its centre is a mean and needn't be a level. Weight in a distant band can pull a mark far out, and the centre too.", "Densities of states are of both spins, and are converged to about 5%, except beside narrow peaks and in dips. Those at the Fermi level are averaged over about 0.1 eV, so beside a steep edge they take in its tail.", "The rest of the states lies in shells that aren't named, such as most elements' outer s, or in no orbital, as between the atoms. Most metals' empty p shells aren't projected on, so their neighbours' counts and shares take in part of that weight.", "These states are calculated without spin–orbit coupling, which would split Pt 5d.", "The remaining notes are on the crystal's structure and ground state.", "r²SCAN can give a metal moments that are too large, or that the real one lacks, and can choose the wrong order."], "caution": "The crystal's structure or ground state is in some doubt; see the notes after the results.", "values": {"filled_shells": {"Ni 3d": {"electrons_per_atom": 8.6, "centre_eV": -2.41, "lower_mark_eV": -4.6, "upper_mark_eV": -0.9}, "Pt 5d": {"electrons_per_atom": 9.0, "centre_eV": -3.6, "lower_mark_eV": -6.2, "upper_mark_eV": -0.9}}, "states_at_the_fermi_level_per_eV_per_atom": 0.65, "mean_states_per_eV_per_atom_in_ranges_from_the_fermi_level": {"−1.5 to 0 eV": 1.3, "−0.3 to 0 eV": 0.69, "0 to 0.3 eV": 0.75, "0 to 1.5 eV": 0.62}, "shares_at_the_fermi_level_percent": {"Pt 5d": 59, "Ni 3d": 29, "the rest": 12}, "states_at_the_fermi_level_per_eV_per_atom_of_its_element": {"Ni 3d": 0.57, "Pt 5d": 0.57}}, "structure": {"cell": {"a": 7.712, "b": 2.738, "c": 8.046}, "sites": [["Ni", "4c", 0.1322, 0.25, 0.0872], ["Pt", "4c", 0.1109, 0.25, 0.7677], ["Pt", "4c", 0.1318, 0.25, 0.4204]], "relaxed_in": "r²SCAN", "starting_structure": "a calculated one from the Alexandria database"}, "ground_state": {"method": "r²SCAN", "program": "our DFT code", "energy_above_hull_meV_per_atom": 24, "magnetic_order": "ferromagnetic"}, "notes_on_the_results": {"notes": ["Within 1.5 eV of the Fermi level the density of states, per eV and atom and averaged over about 0.1 eV, is highest (1.93) at −1.40 eV. Within 1.5 eV of the Fermi level it is lowest (0.30) at the upper end of that range.", "The remaining notes are on the crystal's structure and ground state.", "The crystal lies 24 meV per atom above another structure of this formula, one from Alexandria in space group I4/mmm."]}, "run_times": {"this_property": ["Our DFT code, r²SCAN single point with density of states (12 atoms, 325 k-points, 1,728-point k-mesh for the density of states, spin-polarised): 1.7 min on 16 vCPUs (Intel Xeon)."]}}